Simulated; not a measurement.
{"formula": "Sc2Pd5In", "space_group": "Pbam", "property": "orbital make-up of the electronic states", "method": {"name": "r²SCAN, with Löwdin's projections of the states", "program": "our DFT code", "known_error": "In our tests on 61 crystals, our DFT code and VASP agreed within 0.05 eV on a centre and 1 point on a share nine times in ten, but another choice of orbitals often changes a share by 10 to 60% of itself, and typically moves a centre by 0.1 eV, or by 0.3 for an early metal's d and 0.7 for a metal's p."}, "notes": ["Our DFT code projects the states on free atoms' orbitals, made orthogonal by Löwdin's method, and our own script averages over energy, so counts and shares are approximate.", "A shell's centre is the mean energy of the middle 80% of its filled states, over all its element's atoms, and its marks are the means around their 10% and 90% points. Its count includes its share of the bonds, so a formally empty shell has one too.", "Energies are from the Fermi level, and states are counted down to −12 eV, or −17 for Sc 3d, In 5s and In 5p. A shell may have gaps between its marks, so its centre is a mean and needn't be a level. Weight in a distant band can pull a mark far out, and the centre too.", "Densities of states are of both spins, and are converged to about 5%, except beside narrow peaks and in dips. Those at the Fermi level are averaged over about 0.1 eV, so beside a steep edge they take in its tail.", "The rest of the states lies in shells that aren't named, such as most elements' outer s, or in no orbital, as between the atoms. Most metals' empty p shells aren't projected on, so their neighbours' counts and shares take in part of that weight.", "The d shell of Sc is wide enough to take in part of the neighbours' states, so its weight in the filled states and at the Fermi level can be too high.", "These states are calculated without spin–orbit coupling, which would split In 5p."], "values": {"filled_shells": {"Sc 3d": {"electrons_per_atom": 1.7, "centre_eV": -3.42, "lower_mark_eV": -5.4, "upper_mark_eV": -0.9}, "Pd 4d": {"electrons_per_atom": 9.3, "centre_eV": -3.78, "lower_mark_eV": -5.2, "upper_mark_eV": -2.3}, "In 5s": {"electrons_per_atom": 1.1, "centre_eV": -6.88, "lower_mark_eV": -8.3, "upper_mark_eV": -2.1}, "In 5p": {"electrons_per_atom": 2.5, "centre_eV": -3.51, "lower_mark_eV": -5.8, "upper_mark_eV": -0.7}}, "states_at_the_fermi_level_per_eV_per_atom": 0.65, "mean_states_per_eV_per_atom_in_ranges_from_the_fermi_level": {"−1.5 to 0 eV": 0.21, "−0.3 to 0 eV": 0.4, "0 to 0.3 eV": 0.69, "0 to 1.5 eV": 1.01}, "shares_at_the_fermi_level_percent": {"Pd 4d": 32, "Sc 3d": 19, "In 5p": 14, "In 5s": 3, "the rest": 31}, "states_at_the_fermi_level_per_eV_per_atom_of_its_element": {"Sc 3d": 0.51, "Pd 4d": 0.34, "In 5s": 0.18, "In 5p": 0.75}}, "structure": {"cell": {"a": 5.698, "b": 11.177, "c": 4.155}, "sites": [["Sc", "4g", 0.1912, 0.1411, 0], ["Pd", "2b", 0, 0, 0.5], ["Pd", "4g", 0.2104, 0.3836, 0], ["Pd", "4h", 0.0533, 0.7499, 0.5], ["In", "2d", 0, 0.5, 0.5]], "relaxed_in": "r²SCAN", "starting_structure": "a calculated one from the Alexandria database"}, "ground_state": {"method": "r²SCAN", "program": "our DFT code", "energy_above_hull_meV_per_atom": 19, "magnetic_order": "none"}, "notes_on_the_results": {"notes": ["Within 1.5 eV of the Fermi level the density of states, per eV and atom and averaged over about 0.1 eV, is highest (1.75) at +1.25 eV. Within 1.5 eV of the Fermi level it is lowest (0.083) at −0.65 eV."]}, "run_times": {"this_property": ["Our DFT code, r²SCAN single point with density of states (16 atoms, 216 k-points, 1,152-point k-mesh for the density of states): 46 s on 16 vCPUs (AMD EPYC)."]}}